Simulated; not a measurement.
{"formula": "La2Pd6AsP", "space_group": "Pmmn", "property": "plasma frequency and Fermi velocity", "method": {"name": "r²SCAN", "program": "The DFT code and BoltzTraP2 26.3.1", "known_error": "In our tests on 28 metals, its plasma frequencies missed the measured ones by 13% in the median and were mostly too high, most of all in the magnets Fe and FeSn, at 1.7 and 2.6 times the measured."}, "notes": ["BoltzTraP2 interpolated the bands from 1632 irreducible k-points. The sums over the Fermi surface are at 300 K, without spin–orbit coupling. The plasma frequency is Drude's, unscreened. All electrons are taken to have one mean free path λ, which isn't calculated. Correlations that make electrons heavier are left out."], "values": {"plasma_frequency_eV": 3.08, "rms_fermi_velocity_1e5_m_per_s": 4.44, "resistivity_times_mean_free_path_1e-16_ohm_m2": 24.7, "lowest_plasma_frequency_eV": 2.98, "highest_plasma_frequency_eV": 3.17, "resistivity_times_mean_free_path_along_best_axis_1e-16_ohm_m2": 24.1, "resistivity_times_mean_free_path_along_worst_axis_1e-16_ohm_m2": 25.1}, "structure": {"origin_choice": 2, "cell": {"a": 5.51, "b": 8.813, "c": 8.122}, "sites": [["La", "4e", 0.25, 0.5063, 0.2335], ["Pd", "4e", 0.25, 0.5004, 0.6214], ["Pd", "4f", 0.001, 0.25, 0.498], ["Pd", "4f", 0.5035, 0.25, 0.0228], ["As", "2a", 0.25, 0.25, 0.7721], ["P", "2b", 0.25, 0.75, 0.7425]], "relaxed_in": "r²SCAN", "starting_structure": "a calculated one from the Alexandria database"}, "ground_state": {"method": "r²SCAN", "program": "dft", "energy_above_hull_meV_per_atom": 77, "magnetic_order": "none"}, "notes_on_the_results": {"notes": ["The plasma frequency is 3.17 eV along c, 3.09 along b and 2.98 along a, with a root mean square of 3.08. On their own k-mesh, these sums have 0.36 states per eV and atom at the Fermi level.", "The resistivity times λ is 24.1 × 10⁻¹⁶ Ω m² along c, 25.1 along b and 25.1 along a, with a harmonic mean of 24.7."]}, "run_times": {"this_property": ["r²SCAN single point with band energies, 12 runs (20 atoms, 120 k-points): from 23 s (bands at 48 k-points) to 1.8 min (bands at 544 k-points) on 16 vCPUs, summing to 14 min.", "BoltzTraP2, band interpolation and Boltzmann transport, 5 runs (20 atoms, 8 bands): from 4 s (105 irreducible k-points) to 24 s (1,632 irreducible k-points) on 4 vCPUs (AMD EPYC), summing to 43 s.", "Together these used 3.7 vCPU-hours."]}}